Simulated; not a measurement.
{"formula": "PbHg3Br8", "space_group": "C2/m", "property": "electric field gradients and quadrupole couplings", "method": {"name": "r²SCAN+rVV10", "program": "dft", "known_error": "These runs use's own PAW data, which differ from the ground state's."}, "notes": ["The gradients are for atoms at rest. Vzz is the tensor's principal value of largest size. A coupling is the size of eQVzz/h, for the isotope's tabulated quadrupole moment Q (Stone, IAEA, INDC(NDS)-0833, 2021). A site's number counts its element's sites in the structure's order.", "Spin–orbit coupling is left out, which can move the gradients at and beside Pb and Hg. In our tests it moved some heavy elements' by next to nothing, and Bi's in Bi₂Se₃ by over half."], "caution": "Some of these results are doubtful; see the notes after them.", "structure": {"cell": {"a": 12.895, "b": 8.744, "c": 8.221, "beta": 124.4}, "sites": [["Pb", "2a", 0, 0, 0], ["Hg", "2b", 0, 0.5, 0], ["Hg", "4f", 0.25, 0.25, 0.5], ["Br", "4i", 0.2633, 0, 0.7837], ["Br", "4i", 0.2775, 0, 0.2898], ["Br", "8j", 0.0054, 0.2421, 0.2698]], "relaxed_in": "r²SCAN+rVV10", "starting_structure": "a calculated one from the Alexandria database"}, "values": {"sites": {"Pb": {"Vzz_1e21_V_per_m2": -13.3, "asymmetry": 0.14}, "Hg1": {"Vzz_1e21_V_per_m2": -41.9, "asymmetry": 0.03, "Vzz_axis": "towards a neighbouring Br", "isotope": "201Hg", "quadrupole_coupling_size_MHz": 392, "highest_NQR_line_MHz": 196}, "Hg2": {"Vzz_1e21_V_per_m2": -29.2, "asymmetry": 0.82, "Vzz_axis": "towards a neighbouring Br", "isotope": "201Hg", "quadrupole_coupling_size_MHz": 274, "highest_NQR_line_MHz": 151}, "Br1": {"Vzz_1e21_V_per_m2": 38.0, "asymmetry": 0.05, "isotope": "79Br", "quadrupole_coupling_size_MHz": 284, "highest_NQR_line_MHz": 142}, "Br2": {"Vzz_1e21_V_per_m2": 5.04, "asymmetry": 0.61, "isotope": "79Br", "quadrupole_coupling_size_MHz": 37.6, "highest_NQR_line_MHz": 19.9}, "Br3": {"Vzz_1e21_V_per_m2": 27.2, "asymmetry": 0.16, "isotope": "79Br", "quadrupole_coupling_size_MHz": 203, "highest_NQR_line_MHz": 102}}}, "ground_state": {"method": "r²SCAN+rVV10", "program": "dft", "energy_above_hull_meV_per_atom": 32, "magnetic_order": "none"}, "notes_on_the_results": {"notes": ["We haven't compared a gradient at Pb, Hg1 and Hg2 with measurement, so the known error doesn't cover it.", "Where the asymmetry is near 1, Vzz's sign and axis say little.", "The remaining notes are on the crystal's structure and ground state.", "Spin–orbit coupling narrows the gap in r²SCAN+rVV10 little, if at all. In our tests on such compounds of Pb, Bi or Po, that gap was typically 20 to 30% narrower than HSE06's, which may itself be too wide."]}, "run_times": {"this_property": ["r²SCAN+rVV10 single point with electric field gradients (12 atoms, 105 k-points): 39 s on 4 vCPUs (Intel Xeon)."]}}